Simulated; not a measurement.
{"formula": "CsYbCl3", "space_group": "Pm-3m", "property": "lattice thermal conductivity", "of": {"temperature_K": 300}, "method": {"name": "harmonic phonons by finite displacements in r²SCAN+rVV10", "program": "Our DFT code for the forces and phonopy 4.13 for the interpolation, with our own scripts for the force constants and sums", "known_error": "In our tests of r²SCAN, 11 of 136 crystals with a measured structure had an imaginary mode, and in 7 crystals whose lowest mode was at 20i to 73i cm⁻¹, VASP's lay within 9 cm⁻¹ of it."}, "notes": ["The values leave out spin–orbit coupling.", "The remaining notes are on the crystal's structure and ground state.", "r²SCAN binds trivalent Yb too weakly, by about 0.6 eV for each Yb atom beyond its usual error, and divalent YbCl₂ by 0.4, in our tests against measurement.", "r²SCAN puts ytterbium's filled 4f states too high, so the real gap may be much wider than r²SCAN's.", "With spin–orbit coupling a gap in r²SCAN+rVV10 is usually too narrow, so it needn't be nearer the real one than the gap without."], "caution": "Some of these results are doubtful; see the notes after them.", "structure": {"cell": {"a": 5.361}, "sites": [["Cs", "1a", 0, 0, 0], ["Yb", "1b", 0.5, 0.5, 0.5], ["Cl", "3c", 0, 0.5, 0.5]], "relaxed_in": "r²SCAN+rVV10", "starting_structure": "a calculated one from the Materials Project"}, "values": {"conductivity_W_per_m_K": null}, "ground_state": {"method": "r²SCAN+rVV10", "program": "our DFT code", "energy_above_hull_meV_per_atom": 0, "magnetic_order": "none"}, "notes_on_the_results": {"notes": ["No conductivity was calculated, since the Boltzmann equation needs every phonon to be real.", "There are imaginary modes at 2 of the 10 wavevectors that were calculated. The lowest calculated mode is 13i cm⁻¹ at R. It has 100% of its kinetic energy on Cl. Cl moves furthest. So the crystal would probably distort at 0 K, unless zero-point motion prevents it. Heat can make such a structure stable, which harmonic phonons can't show."]}, "run_times": {"this_property": ["Our DFT code, r²SCAN+rVV10 single point, 10 runs: from 9 s (5 atoms, 128 k-points) to 31 s (10 atoms, 64 k-points) on 4 vCPUs (AMD EPYC), summing to 3.7 min.", "Our DFT code, r²SCAN+rVV10 single point, 15 runs (20 atoms, 32 k-points): 14 to 23 s each on 16 vCPUs (AMD EPYC), summing to 4.7 min.", "Our DFT code, r²SCAN DFPT permittivity and Born charges with their ground state (5 atoms, 128 k-points, 128-point k-mesh for the field's response in a reduced basis, 432-point k-mesh for the sum of the electric susceptibility): 63 s on 4 vCPUs (AMD EPYC).", "phonopy, phonon spectrum and thermal properties from given force constants (5 atoms): 2 s on 4 vCPUs (AMD EPYC).", "phonopy, phonon density of states from given force constants (5 atoms): 3 s on 4 vCPUs (AMD EPYC).", "Together these used 94 vCPU-minutes."]}}